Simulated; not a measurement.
{"formula": "Ag2RuF6", "space_group": "C2/m", "property": "magnetic ground state among collinear orders", "method": {"name": "r²SCAN", "program": "dft", "known_error": "On insulators without a U in our tests, it told rightly whether a magnet has a net moment or is an antiferromagnet in 124 of 135, missed measured ordered moments by 0.4 μB on average, and gave an order to 9 of 22 that really have none. Its competing phases and elements may have used one too. Put on one zero, their energies agreed within 0.13 meV per atom in nine of ten, but about one magnetic run in fifty ended in another state."}, "notes": ["The moments are spins alone, and a site's is that within a sphere whose radius is about 0.4 of its atom's shortest bond. That holds only a third to three quarters of a 4d or 5d ion's spin.", "A label such as F1 counts that element's sites, in the structure's order."], "caution": "Some of these results are doubtful; see the notes after them.", "values": {"magnetic_order": "antiferromagnetic", "kind_of_order_is_decided_in_this_method": false, "net_moment_μB_per_formula_unit": 0.0, "site_moments_μB": {"Ru": [1.16, -1.16], "F1": [0.1, -0.1], "F2": [0.03, -0.03]}, "list_of_orders": [{"order": "the ground state's order (spins opposed in none of the Ru–Ru pairs at 4.92 Å and half at 5.49 Å)", "energy_meV_per_magnetic_atom": -0.8}, {"order": "spins opposed in all of the Ru–Ru pairs at 4.92 Å and half at 5.49 Å", "energy_meV_per_magnetic_atom": -0.1}, {"order": "parallel spins", "energy_meV_per_magnetic_atom": 0}, {"order": "spins opposed in all of the Ru–Ru pairs at 4.92 Å and none at 5.49 Å", "energy_meV_per_magnetic_atom": 0.2}]}, "structure": {"cell": {"a": 5.8, "b": 9.318, "c": 4.917, "beta": 94.96}, "sites": [["Ag", "4g", 0, 0.3472, 0], ["Ru", "2c", 0, 0, 0.5], ["F", "4i", 0.2637, 0, 0.2989], ["F", "8j", 0.1436, 0.1479, 0.7407]], "relaxed_in": "r²SCAN", "starting_structure": "a calculated one, made by putting other elements into a structure from the Materials Project or the Crystallography Open Database and relaxing it with the learned potential PET-OMat"}, "ground_state": {"method": "r²SCAN", "program": "dft", "energy_above_hull_meV_per_atom": 0}, "notes_on_the_results": {"notes": ["By their coarse meshes of k-points, the list's energies can be several meV off.", "The magnetic order is undecided, since the lowest states are too close to rank with confidence. One of them has a net moment of 2.0 μB per formula unit, and the values are for another. Spins are parallel out to 4.92 Å, and opposed in half of the Ru–Ru pairs at 5.49 Å and in all at 5.80 Å. The spins form alternating (110) layers, 4.9 Å apart.", "This is the lowest state found from seven collinear starts. The list's distances and energies, per Ru, are from rougher runs with fewer k-points, on the structure relaxed from parallel spins. With the full k-points, and relaxed only where that promised a gain, this state lies 0.8 meV per Ru below parallel spins. Relaxing this order promised next to no gain, so its structure is the one to which the parallel start relaxed. The gap depends on the order: in r²SCAN and on the same k-points, another state, with a net moment of 2.0 μB per formula unit, has a gap that is 0.12 eV narrower. The list leaves out further states, from +0.4 up.", "Without a U, the gap in r²SCAN of a compound with moments on an open d shell can be several times too narrow.", "The ground state leaves out spin–orbit coupling, which is strong on Ru, and can change or remove the moments, and with them the order and any gap."]}}